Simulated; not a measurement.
{"formula": "Mg5Bi2", "space_group": "C2/c", "property": "relaxed structure and formation energy", "method": {"name": "r²SCAN+rVV10", "program": "our DFT code"}, "notes": ["A learned potential took the relaxation's first steps, and DFT finished it. No distortion of lower symmetry was looked for, except any that an order of spins or orbitals brings, so the crystal may be unstable against one.", "The values with spin–orbit coupling rest on a further run, with no atom moved. All the others leave it out. In our tests on six compounds, our DFT code and VASP differed by 0.01 eV per atom on average in the coupling's effect on the formation energy.", "The hull is built from a list of measured and predicted phases of these elements, in the same method. Most of those were relaxed by a learned potential and then loosely by DFT, which in a few left the potential's cell as it was.", "Without spin–orbit coupling, which lowers free atoms of Tl, Pb, Bi and Po, the cohesive energy is too high.", "The states at the Fermi level are averaged over about 0.1 eV.", "A label such as Mg1 counts that element's sites, in the structure's order.", "The formation energy is relative to hcp Mg and rhombohedral Bi.", "Our list of phases has no other structure of this formula, so none was compared."], "values": {"formation_energy_eV_per_atom": -0.076, "energy_above_hull_meV_per_atom": 146, "cohesive_energy_eV_per_atom": 2.1, "band_gap_eV": 0.0, "states_at_fermi_level_per_eV_per_atom": 0.38, "unenhanced_sommerfeld_coefficient_mJ_per_K2_per_mol_of_atoms": 0.9, "density_g_per_cm3": 5.11, "volume_Å3_per_atom": 25.04, "magnetic_order": "none", "formation_energy_with_spin_orbit_eV_per_atom": -0.059, "band_gap_with_spin_orbit_eV": 0.0, "states_at_fermi_level_with_spin_orbit_per_eV_per_atom": 0.4, "dimensions_of_bonding": 3, "is_polar": false, "nearest_neighbours_Å": {"Mg–Bi": 3.02}, "neighbours": {"Mg1": "6 Bi (2 at 3.14, 2 at 3.35 and 2 at 3.41 Å) and 4 Mg (2 at 3.32 and 2 at 3.62 Å)", "Mg2": "3 Bi (1 at 3.02, 1 at 3.12 and 1 at 3.19 Å) and 8 Mg at 3.06 to 3.62 Å", "Mg3": "3 Bi (1 at 3.03, 1 at 3.22 and 1 at 3.30 Å) and 8 Mg at 3.06 to 3.35 Å", "Bi": "9 Mg at 3.02 to 3.41 Å [1 more Mg at 4.08 Å]"}, "shortest_distances_of_other_pairs_Å": {"Bi–Bi": 3.86}, "lowest_mixture_of_other_formulas": [{"formula": "Mg3Bi2", "space_group": "P-3m1", "share_of_atoms": 0.714, "formation_energy_eV_per_atom": -0.31, "structure_is_from": "the Materials Project"}, {"formula": "Mg", "share_of_atoms": 0.286}], "energy_above_that_mixture_meV_per_atom": 146}, "structure": {"cell": {"a": 16.26, "b": 5.546, "c": 7.775, "beta": 90.58}, "sites": [["Mg", "4e", 0, 0.188, 0.25], ["Mg", "8f", 0.1525, 0.1782, 0.9691], ["Mg", "8f", 0.2206, 0.3511, 0.3181], ["Bi", "8f", 0.0927, 0.3046, 0.5967]], "relaxed_in": "r²SCAN+rVV10", "before_relaxation": {"source": "a calculated one from the Alexandria database", "space_group": "C2/c", "cell": {"a": 15.529, "b": 5.678, "c": 8.168, "beta": 91.43}, "sites": [["Mg", "4e", 0, 0.1851, 0.25], ["Mg", "8f", 0.1497, 0.1829, 0.97], ["Mg", "8f", 0.2172, 0.345, 0.315], ["Bi", "8f", 0.09, 0.3049, 0.598]]}}, "notes_on_the_results": {"notes": ["No moments survive from a start with parallel spins."], "on_the_method": {"known_error": "On compounds with a large volume per atom in our tests, it missed measured formation enthalpies by 0.06 eV per atom and volumes by 1.7% on average. Its competing phases and elements may have used any of our builds. Put on one zero, their energies agreed within 0.13 meV per atom in nine of ten, but about one magnetic run in fifty ended in another state."}}, "run_times": {"relaxation_and_ground_state": ["The learned potential PET-MAD, first guess at the structure, which DFT may not use (14 atoms): 13 s on 4 vCPUs (Intel Xeon).", "Our DFT code, r²SCAN+rVV10 single point (14 atoms, 24 k-points, spin-polarised): 44 s on 4 vCPUs (Intel Xeon).", "Our DFT code, r²SCAN+rVV10 single point, 3 runs (14 atoms): from 7 s (120 k-points, light settings) to 33 s (270 k-points) on 16 vCPUs, summing to 48 s.", "Our DFT code, r²SCAN+rVV10 relaxation, 2 runs (14 atoms): 20 s (120 k-points, 6 steps) and 33 s (270 k-points, 7 steps) on 16 vCPUs (Intel Xeon).", "Our DFT code, r²SCAN+rVV10 single point with band energies (14 atoms, 144 k-points, bands at 164 k-points): 36 s on 16 vCPUs (Intel Xeon).", "Our DFT code, r²SCAN+rVV10 single point with density of states (14 atoms, 64 k-points, 512-point k-mesh for the density of states): 7 s on 16 vCPUs (AMD EPYC).", "Our DFT code, r²SCAN+rVV10+SOC single point with density of states (14 atoms, 64 k-points, 512-point k-mesh for the density of states): 46 s on 16 vCPUs (Intel Xeon).", "Together these used 54 vCPU-minutes."]}}